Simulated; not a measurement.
{"material": "NbPd₃ on AlAs(001)", "family": "metallic compounds on III–V and II–VI semiconductors", "design": {"semiconductor": "AlAs", "face": "(001)", "contact": "NbPd3"}, "name": "NbPd₃ on AlAs(001)", "semiconductor": "AlAs", "semiconductor_face": "(001)", "contact": "NbPd3", "contact_structure": "relaxed from COD 1538101", "contact_space_group": "I4/mmm", "spin": "none, so any magnetic order is left out", "terminating_element": null, "segregated_element": null, "method": "Periodic cells of alternating semiconductor and contact, each with two interfaces and its own orientation of the contact, which takes the strain. The learned potential PET-MAD chose each cell's endings and arrangement. Our DFT code then relaxed all but the semiconductor's middle in r²SCAN (PAW, 480 eV). A barrier joins r²SCAN's Fermi level to the bulk's HSE06 band edges through the electrostatic potential in that middle, with spin–orbit coupling in the valence edge. It and the interface energy are means of the cell's two interfaces. The interface energy is against the bulk semiconductor and the strained contact, whose strain energy is the learned potential's, at the chemical potentials given, which are in the middle of any range that is left free, and against the pure element for any added atoms. That with no reservoir has each cell at the potentials that favour it least, of those that the two crystals allow. A relaxation has settled once its forces are under 0.12 eV/Å and the next step promises under 0.03 eV, or once they are under 0.35 eV/Å and two steps have gained under 0.03 eV.", "check_against_measurements": {"summary": "This method failed its comparison with measurements on such contacts. Against 47 published barriers of cleanly laid contacts on III–V crystals, nearly all pure metals and two on an antimony-covered face, it was 0.30 eV off (root mean square), and 0.19 eV too low on average. The difference between two contacts on one crystal was 0.22 eV off, which is worse than the 0.17 eV of predicting none, though the difference between two semiconductors under one metal did beat that. These compounds, the ordered alloys and interface energies are unchecked. So these values are this method's, and aren't known to be a real contact's.", "properties": {}}, "notes": ["arsenic's chemical potential is against its layers as r²SCAN relaxed them, which lie much further apart than in grey arsenic", "every interface is clean and at 0 K; the search lets the outer 3 to 4 Å of each crystal mix, which for a reactive metal can take up most or all of the contact, as that may be only 11 Å thick", "the search is short and can miss the lowest arrangement, and the barriers have no image lowering or band bending", "the k-mesh is shifted to leave out the zone's centre, so states at a band's very edge aren't sampled; a negative barrier means that the Fermi level lies in the band, and its size is rough", "VASP supplied the band edges' small steps from the k-mesh to the true extrema, and the spin–orbit shift"], "caution": "Some of these results are doubtful; see the notes after them.", "electron_barrier_eV": 0.94, "hole_barrier_eV": 1.06, "hse06_band_gap_eV": 1.99, "interface_energy_J_per_m2": 0.4, "interface_energy_with_no_reservoir_J_per_m2": 0.97, "values_are": "means over the cells", "cells_without_a_result": 0, "barrier_standard_error_eV": 0.1, "barrier_standard_error_is": "from the difference between a cell's two interfaces", "chemical_potentials_against_the_elements_eV": {"Al": -0.63, "As": -0.63, "Nb": -0.89, "Pd": -0.3}, "cells": [{"contact_face": "(001)", "contact_strains_percent": [2.9, 2.9], "area_angstrom2": 64.4, "formula": "Al36As32Nb12Pd47", "electron_barrier_eV": 0.9, "hole_barrier_eV": 1.09, "interface_energy_J_per_m2": 0.12, "depth_of_the_deepest_atom_whose_bonding_differs_from_the_bulks_angstrom": 4.2, "k_mesh": [4, 4, 1], "largest_force_eV_per_angstrom": 0.073, "relaxation_settled": true, "thickest_mixed_layer_angstrom": 0.4, "contact_atoms": 59, "contact_atoms_over_3.6_angstrom_from_the_semiconductors": 32, "structure_from_the_learned_potential": {"lattice_angstrom": [[8.028, 0.0, 0.0], [0.0, 8.028, 0.0], [-4.018, 0.003, 37.919]], "species": ["Pd", "Pd", "Pd", "Pd", "Nb", "Nb", "Nb", "Nb", "Pd", "Pd", "Pd", "Pd", "Pd", "Pd", "Pd", "Pd", "Al", "Al", "Al", "Al", "Pd", "Pd", "As", "As", "As", "As", "Al", "Al", "Al", "Al", "As", "As", "As", "As", "Al", "Al", "Al", "Al", "As", "As", "As", "As", "Al", "Al", "Al", "Al", "As", "As", "As", "As", "Al", "Al", "Al", "Al", "As", "As", "As", "As", "Al", "Al", "Al", "Al", "As", "As", "As", "As", "Al", "Al", "Al", "Al", "As", "As", "As", "As", "Al", "Al", "Al", "Al", "As", "As", "As", "As", "Pd", "Al", "Al", "Al", "Al", "Pd", "Pd", "Pd", "Pd", "Pd", "Pd", "Pd", "Pd", "Nb", "Nb", "Nb", "Pd", "Pd", "Pd", "Pd", "Nb", "Pd", "Pd", "Pd", "Pd", "Pd", "Pd", "Pd", "Pd", "Pd", "Pd", "Pd", "Pd", "Nb", "Nb", "Nb", "Nb", "Pd", "Pd", "Pd", "Pd", "Pd", "Pd", "Pd", "Pd"], "cartesian_positions_angstrom": [[4.018, 3.959, -16.494], [8.029, 3.959, -16.493], [8.032, 0.036, -16.488], [4.016, 0.037, -16.488], [6.023, 6.006, -16.51], [2.008, 6.011, -16.511], [6.022, 1.996, -16.489], [2.008, 1.992, -16.489], [4.016, 6.012, -14.678], [8.031, 6.012, -14.677], [2.011, 3.981, -14.62], [6.024, 3.981, -14.615], [6.025, 8.031, -14.602], [2.011, 8.031, -14.599], [8.032, 2.002, -14.485], [4.018, 2.003, -14.484], [4.02, 7.927, -12.933], [8.029, 7.924, -12.932], [8.031, 4.15, -12.915], [4.014, 4.153, -12.913], [2.007, 5.961, -12.601], [6.019, 5.965, -12.6], [8.029, 2.024, -11.555], [4.015, 2.027, -11.556], [8.026, 6.099, -11.142], [4.011, 6.108, -11.14], [6.022, 2.005, -10.099], [2.008, 2.004, -10.099], [6.017, 6.008, -9.758], [2.003, 6.009, -9.757], [6.021, 0.078, -8.532], [2.007, 0.078, -8.531], [6.021, 3.925, -8.528], [2.007, 3.925, -8.528], [4.014, 0.026, -7.1], [8.028, 0.027, -7.099], [8.028, 3.988, -7.096], [4.014, 3.987, -7.095], [4.014, 6.021, -5.706], [4.014, 2.005, -5.662], [8.028, 6.021, -5.706], [8.027, 2.006, -5.662], [6.021, 2.007, -4.257], [6.021, 6.021, -4.257], [2.007, 2.007, -4.257], [2.007, 6.021, -4.257], [6.021, 4.014, -2.838], [6.021, 0.0, -2.838], [2.007, 4.014, -2.838], [2.007, 0.0, -2.838], [0.0, 0.0, -1.419], [0.0, 4.014, -1.419], [4.014, 0.0, -1.419], [4.014, 4.014, -1.419], [0.0, 2.007, 0.0], [0.0, 6.021, 0.0], [4.014, 2.007, 0.0], [4.014, 6.021, 0.0], [2.007, 6.021, 1.419], [2.007, 2.007, 1.419], [6.021, 6.021, 1.419], [6.021, 2.007, 1.419], [2.007, 0.0, 2.838], [2.007, 4.014, 2.838], [6.021, 0.0, 2.838], [6.021, 4.014, 2.838], [4.014, 4.014, 4.257], [4.014, 0.0, 4.257], [8.028, 4.014, 4.257], [8.028, 0.0, 4.257], [4.088, 6.02, 5.669], [4.024, 2.006, 5.71], [7.951, 6.02, 5.669], [8.018, 2.006, 5.711], [2.005, 6.023, 6.88], [2.008, 2.01, 7.108], [6.02, 2.007, 7.158], [6.02, 6.022, 7.216], [2.012, 7.851, 8.461], [2.01, 4.194, 8.465], [6.021, 4.002, 8.639], [6.022, 0.011, 8.641], [1.997, 2.005, 9.689], [0.072, 0.055, 10.041], [0.068, 3.954, 10.04], [3.944, 3.958, 10.042], [3.943, 0.052, 10.042], [6.019, 7.991, 11.587], [6.019, 4.038, 11.589], [0.008, 6.017, 11.678], [4.002, 6.017, 11.683], [4.037, 2.004, 11.711], [7.999, 2.004, 11.716], [2.005, 4.023, 11.73], [2.005, 8.008, 11.734], [6.02, 6.021, 13.578], [6.014, 2.003, 13.596], [2.005, 2.009, 13.605], [4.048, 8.019, 13.576], [7.986, 8.015, 13.576], [4.045, 4.016, 13.577], [7.989, 4.019, 13.576], [1.999, 6.016, 13.616], [6.019, 8.02, 15.56], [6.019, 4.013, 15.558], [2.006, 8.026, 15.543], [2.006, 4.008, 15.546], [8.026, 2.003, 15.55], [8.021, 6.017, 15.555], [4.011, 2.003, 15.552], [4.016, 6.017, 15.552], [6.018, 2.002, 17.502], [6.017, 6.015, 17.514], [2.003, 2.0, 17.5], [2.004, 6.016, 17.505], [4.011, 4.012, 17.508], [4.008, 8.021, 17.508], [8.024, 4.011, 17.508], [8.027, 8.023, 17.508], [4.013, 2.0, 19.447], [4.012, 6.016, 19.469], [8.028, 2.0, 19.448], [8.028, 6.016, 19.468], [6.02, 4.005, 19.461], [6.02, 8.022, 19.46], [2.006, 4.006, 19.458], [2.006, 8.021, 19.461]]}, "structure_relaxed_in_r2scan": {"lattice_angstrom": [[8.028, 0.0, 0.0], [0.0, 8.028, 0.0], [-4.018, 0.007, 37.842]], "species": ["Pd", "Pd", "Pd", "Pd", "Nb", "Nb", "Nb", "Nb", "Pd", "Pd", "Pd", "Pd", "Pd", "Pd", "Pd", "Pd", "Al", "Al", "Al", "Al", "Pd", "Pd", "As", "As", "As", "As", "Al", "Al", "Al", "Al", "As", "As", "As", "As", "Al", "Al", "Al", "Al", "As", "As", "As", "As", "Al", "Al", "Al", "Al", "As", "As", "As", "As", "Al", "Al", "Al", "Al", "As", "As", "As", "As", "Al", "Al", "Al", "Al", "As", "As", "As", "As", "Al", "Al", "Al", "Al", "As", "As", "As", "As", "Al", "Al", "Al", "Al", "As", "As", "As", "As", "Pd", "Al", "Al", "Al", "Al", "Pd", "Pd", "Pd", "Pd", "Pd", "Pd", "Pd", "Pd", "Nb", "Nb", "Nb", "Pd", "Pd", "Pd", "Pd", "Nb", "Pd", "Pd", "Pd", "Pd", "Pd", "Pd", "Pd", "Pd", "Pd", "Pd", "Pd", "Pd", "Nb", "Nb", "Nb", "Nb", "Pd", "Pd", "Pd", "Pd", "Pd", "Pd", "Pd", "Pd"], "cartesian_positions_angstrom": [[4.018, 3.951, -16.47], [8.03, 3.951, -16.47], [8.032, 0.044, -16.465], [4.016, 0.044, -16.465], [6.023, 6.008, -16.48], [2.01, 6.008, -16.486], [6.024, 1.996, -16.456], [2.01, 1.996, -16.448], [4.016, 6.011, -14.688], [8.031, 6.011, -14.689], [2.01, 3.983, -14.584], [6.024, 3.981, -14.584], [6.024, 8.032, -14.573], [2.01, 8.03, -14.571], [8.031, 2.0, -14.456], [4.017, 2.0, -14.456], [4.017, 7.883, -12.953], [8.03, 7.882, -12.953], [8.03, 4.17, -12.937], [4.017, 4.171, -12.937], [2.009, 5.972, -12.591], [6.023, 5.975, -12.593], [8.03, 2.014, -11.596], [4.016, 2.015, -11.596], [8.03, 6.07, -11.122], [4.017, 6.071, -11.122], [6.023, 2.006, -10.143], [2.009, 2.006, -10.143], [6.022, 6.018, -9.762], [2.009, 6.018, -9.763], [6.022, 0.096, -8.538], [2.008, 0.096, -8.538], [6.022, 3.918, -8.541], [2.008, 3.918, -8.541], [4.015, 0.038, -7.114], [8.029, 0.038, -7.114], [8.029, 3.981, -7.114], [4.015, 3.981, -7.114], [4.014, 6.023, -5.71], [4.014, 2.009, -5.656], [8.028, 6.023, -5.71], [8.028, 2.009, -5.656], [6.021, 2.007, -4.257], [6.021, 6.021, -4.257], [2.007, 2.007, -4.257], [2.007, 6.021, -4.257], [6.021, 4.014, -2.838], [6.021, 0.0, -2.838], [2.007, 4.014, -2.838], [2.007, 0.0, -2.838], [0.0, 0.0, -1.419], [0.0, 4.014, -1.419], [4.014, 0.0, -1.419], [4.014, 4.014, -1.419], [0.0, 2.007, 0.0], [0.0, 6.021, 0.0], [4.014, 2.007, 0.0], [4.014, 6.021, 0.0], [2.007, 6.021, 1.419], [2.007, 2.007, 1.419], [6.021, 6.021, 1.419], [6.021, 2.007, 1.419], [2.007, 0.0, 2.838], [2.007, 4.014, 2.838], [6.021, 0.0, 2.838], [6.021, 4.014, 2.838], [4.014, 4.014, 4.257], [4.014, 0.0, 4.257], [8.028, 4.014, 4.257], [8.028, 0.0, 4.257], [4.091, 6.02, 5.673], [4.025, 2.007, 5.716], [7.95, 6.02, 5.673], [8.017, 2.007, 5.716], [2.007, 6.019, 6.902], [2.007, 2.006, 7.136], [6.021, 2.006, 7.193], [6.021, 6.019, 7.243], [2.008, 7.843, 8.482], [2.007, 4.195, 8.483], [6.021, 4.004, 8.661], [6.021, 0.007, 8.661], [2.003, 2.005, 9.687], [0.076, 0.028, 10.07], [0.075, 3.978, 10.071], [3.938, 3.98, 10.071], [3.938, 0.027, 10.071], [6.02, 8.005, 11.583], [6.02, 4.029, 11.585], [0.012, 6.017, 11.634], [4.0, 6.017, 11.636], [4.036, 2.003, 11.69], [8.003, 2.003, 11.693], [2.006, 4.024, 11.743], [2.006, 8.01, 11.743], [6.02, 6.016, 13.556], [6.02, 2.003, 13.588], [2.007, 2.003, 13.599], [4.054, 8.016, 13.551], [7.986, 8.014, 13.552], [4.052, 4.017, 13.552], [7.987, 4.019, 13.552], [2.007, 6.017, 13.609], [6.02, 8.019, 15.517], [6.02, 4.013, 15.516], [2.006, 8.03, 15.502], [2.006, 4.003, 15.503], [8.032, 2.003, 15.507], [8.021, 6.016, 15.502], [4.008, 2.003, 15.508], [4.019, 6.016, 15.501], [6.02, 2.002, 17.461], [6.02, 6.015, 17.472], [2.006, 2.001, 17.473], [2.007, 6.016, 17.458], [4.013, 4.014, 17.486], [4.012, 8.018, 17.486], [8.027, 4.014, 17.486], [8.028, 8.019, 17.486], [4.015, 2.001, 19.41], [4.011, 6.017, 19.42], [8.025, 2.001, 19.411], [8.03, 6.017, 19.42], [6.02, 4.008, 19.424], [6.02, 8.022, 19.424], [2.006, 4.012, 19.422], [2.006, 8.018, 19.424]]}}, {"contact_face": "(100)", "contact_strains_percent": [2.9, 0.0], "area_angstrom2": 64.4, "formula": "Al34As34Nb11Pd41", "electron_barrier_eV": 1.01, "hole_barrier_eV": 0.99, "interface_energy_J_per_m2": 0.43, "rough_electron_barriers_at_the_semiconductors_upper_and_lower_faces_from_the_field_in_its_middle_eV": [1.25, 0.77], "depth_of_the_deepest_atom_whose_bonding_differs_from_the_bulks_angstrom": 4.2, "k_mesh": [4, 4, 1], "largest_force_eV_per_angstrom": 0.064, "relaxation_settled": true, "thickest_mixed_layer_angstrom": 2.0, "contact_atoms": 52, "contact_atoms_over_3.6_angstrom_from_the_semiconductors": 23, "structure_from_the_learned_potential": {"lattice_angstrom": [[8.028, 0.0, 0.0], [0.0, 8.028, 0.0], [-3.982, -1.812, 35.887]], "species": ["Pd", "Pd", "Pd", "Pd", "Pd", "Pd", "Nb", "Nb", "Al", "Pd", "Pd", "Nb", "Pd", "Pd", "Pd", "Pd", "As", "As", "As", "As", "Al", "Al", "Al", "Al", "As", "As", "As", "As", "Al", "Al", "Al", "Al", "As", "As", "As", "As", "Al", "Al", "Al", "Al", "As", "As", "As", "As", "Al", "Al", "Al", "Al", "As", "As", "As", "As", "Al", "Al", "Al", "Al", "As", "As", "As", "As", "Al", "Al", "Al", "Al", "As", "As", "As", "As", "Al", "Al", "Al", "Al", "As", "As", "As", "As", "Al", "Al", "Pd", "Pd", "Pd", "Pd", "Al", "Pd", "As", "As", "Al", "Al", "Pd", "Pd", "Pd", "Nb", "Pd", "Pd", "Pd", "Nb", "Pd", "Pd", "Nb", "Nb", "Pd", "Pd", "Pd", "Pd", "Pd", "Pd", "Nb", "Nb", "Pd", "Pd", "Pd", "Pd", "Pd", "Pd", "Nb", "Nb", "Pd", "Pd", "Pd", "Pd"], "cartesian_positions_angstrom": [[2.013, 4.006, -14.975], [2.013, 8.038, -14.973], [8.01, 2.01, -14.957], [4.039, 2.008, -14.953], [6.026, 3.985, -14.895], [6.026, 0.031, -14.892], [4.027, 6.021, -14.878], [8.021, 6.021, -14.875], [2.013, 2.011, -13.311], [2.01, 6.018, -13.064], [6.023, 6.018, -13.021], [6.025, 2.006, -13.014], [3.981, 0.077, -12.951], [0.046, 0.081, -12.953], [0.043, 3.935, -12.951], [3.979, 3.934, -12.949], [0.018, 6.025, -11.458], [4.0, 6.024, -11.456], [8.023, 2.009, -11.303], [4.02, 2.006, -11.303], [6.023, 6.02, -10.033], [2.008, 6.019, -10.013], [2.007, 2.004, -9.846], [6.021, 2.007, -9.828], [6.02, 4.06, -8.537], [6.02, 7.981, -8.536], [2.007, 4.049, -8.534], [2.006, 7.989, -8.532], [8.026, 4.027, -7.098], [8.024, 8.014, -7.097], [4.016, 4.028, -7.098], [4.015, 8.014, -7.097], [4.012, 6.02, -5.676], [4.015, 2.007, -5.7], [8.029, 6.02, -5.676], [8.026, 2.007, -5.699], [6.021, 2.007, -4.257], [6.021, 6.021, -4.257], [2.007, 2.007, -4.257], [2.007, 6.021, -4.257], [6.021, 4.014, -2.838], [6.021, 0.0, -2.838], [2.007, 4.014, -2.838], [2.007, 0.0, -2.838], [0.0, 0.0, -1.419], [0.0, 4.014, -1.419], [4.014, 0.0, -1.419], [4.014, 4.014, -1.419], [0.0, 2.007, 0.0], [0.0, 6.021, 0.0], [4.014, 2.007, 0.0], [4.014, 6.021, 0.0], [2.007, 6.021, 1.419], [2.007, 2.007, 1.419], [6.021, 6.021, 1.419], [6.021, 2.007, 1.419], [2.007, 0.0, 2.838], [2.007, 4.014, 2.838], [6.021, 0.0, 2.838], [6.021, 4.014, 2.838], [4.014, 4.014, 4.257], [4.014, 0.0, 4.257], [8.028, 4.014, 4.257], [8.028, 0.0, 4.257], [3.983, 6.015, 5.659], [3.984, 2.012, 5.678], [8.11, 6.019, 5.677], [8.026, 2.012, 5.714], [6.047, 5.917, 6.946], [5.981, 2.029, 7.096], [2.014, 2.037, 7.169], [2.045, 5.972, 7.203], [5.845, 7.862, 8.39], [2.124, 8.026, 8.572], [5.78, 4.146, 8.57], [2.181, 4.003, 8.647], [7.97, 0.138, 9.62], [7.993, 3.766, 9.639], [6.072, 1.904, 9.718], [4.042, 0.028, 10.218], [2.175, 4.106, 11.219], [5.899, 4.181, 11.243], [4.026, 2.298, 11.415], [0.117, 2.06, 11.443], [8.009, 6.152, 11.464], [4.004, 5.918, 11.484], [1.982, 0.36, 11.6], [6.108, 0.354, 11.755], [4.026, 0.162, 13.122], [2.014, 6.2, 13.193], [6.062, 6.201, 13.218], [0.048, 4.177, 13.23], [2.109, 2.261, 13.307], [6.002, 2.299, 13.313], [0.05, 0.13, 13.354], [4.034, 4.231, 13.47], [6.077, 4.244, 15.23], [2.013, 4.236, 15.216], [6.041, 0.197, 15.189], [2.056, 0.19, 15.209], [0.04, 2.22, 15.195], [4.048, 2.175, 15.226], [0.036, 6.172, 15.22], [4.043, 6.249, 15.194], [4.051, 0.195, 17.144], [0.031, 0.195, 17.109], [4.048, 4.212, 17.137], [0.036, 4.207, 17.158], [6.051, 6.239, 17.134], [2.048, 6.233, 17.131], [6.061, 2.194, 17.126], [2.041, 2.194, 17.123], [2.041, 4.211, 19.056], [6.055, 4.213, 19.036], [2.041, 0.198, 19.059], [6.059, 0.198, 19.038], [4.04, 2.23, 19.042], [0.048, 2.219, 19.042], [4.039, 6.193, 19.05], [0.049, 6.202, 19.044]]}, "structure_relaxed_in_r2scan": {"lattice_angstrom": [[8.028, 0.0, 0.0], [0.0, 8.028, 0.0], [-3.98, -1.815, 35.864]], "species": ["Pd", "Pd", "Pd", "Pd", "Pd", "Pd", "Nb", "Nb", "Al", "Pd", "Pd", "Nb", "Pd", "Pd", "Pd", "Pd", "As", "As", "As", "As", "Al", "Al", "Al", "Al", "As", "As", "As", "As", "Al", "Al", "Al", "Al", "As", "As", "As", "As", "Al", "Al", "Al", "Al", "As", "As", "As", "As", "Al", "Al", "Al", "Al", "As", "As", "As", "As", "Al", "Al", "Al", "Al", "As", "As", "As", "As", "Al", "Al", "Al", "Al", "As", "As", "As", "As", "Al", "Al", "Al", "Al", "As", "As", "As", "As", "Al", "Al", "Pd", "Pd", "Pd", "Pd", "Al", "Pd", "As", "As", "Al", "Al", "Pd", "Pd", "Pd", "Nb", "Pd", "Pd", "Pd", "Nb", "Pd", "Pd", "Nb", "Nb", "Pd", "Pd", "Pd", "Pd", "Pd", "Pd", "Nb", "Nb", "Pd", "Pd", "Pd", "Pd", "Pd", "Pd", "Nb", "Nb", "Pd", "Pd", "Pd", "Pd"], "cartesian_positions_angstrom": [[2.011, 3.997, -14.966], [2.012, 8.049, -14.968], [8.016, 2.006, -14.965], [4.031, 2.007, -14.951], [6.025, 3.966, -14.898], [6.022, 0.052, -14.901], [4.01, 6.021, -14.888], [8.037, 6.023, -14.874], [2.01, 2.008, -13.321], [2.011, 6.024, -13.08], [6.021, 6.025, -13.051], [6.022, 2.005, -13.077], [3.988, 0.072, -12.946], [0.031, 0.074, -12.953], [0.03, 3.943, -12.954], [3.989, 3.946, -12.947], [0.018, 6.019, -11.482], [4.0, 6.021, -11.474], [8.043, 2.009, -11.303], [4.005, 2.009, -11.3], [6.023, 6.018, -10.045], [2.008, 6.018, -10.01], [2.008, 2.006, -9.849], [6.024, 2.006, -9.86], [6.023, 4.056, -8.541], [6.023, 7.982, -8.544], [2.008, 4.048, -8.522], [2.008, 7.99, -8.524], [8.023, 4.026, -7.103], [8.023, 8.013, -7.104], [4.021, 4.027, -7.104], [4.021, 8.012, -7.105], [4.015, 6.02, -5.674], [4.016, 2.006, -5.696], [8.027, 6.02, -5.674], [8.026, 2.006, -5.695], [6.021, 2.007, -4.257], [6.021, 6.021, -4.257], [2.007, 2.007, -4.257], [2.007, 6.021, -4.257], [6.021, 4.014, -2.838], [6.021, 0.0, -2.838], [2.007, 4.014, -2.838], [2.007, 0.0, -2.838], [0.0, 0.0, -1.419], [0.0, 4.014, -1.419], [4.014, 0.0, -1.419], [4.014, 4.014, -1.419], [0.0, 2.007, 0.0], [0.0, 6.021, 0.0], [4.014, 2.007, 0.0], [4.014, 6.021, 0.0], [2.007, 6.021, 1.419], [2.007, 2.007, 1.419], [6.021, 6.021, 1.419], [6.021, 2.007, 1.419], [2.007, 0.0, 2.838], [2.007, 4.014, 2.838], [6.021, 0.0, 2.838], [6.021, 4.014, 2.838], [4.014, 4.014, 4.257], [4.014, 0.0, 4.257], [8.028, 4.014, 4.257], [8.028, 0.0, 4.257], [3.987, 6.018, 5.658], [3.982, 2.016, 5.681], [8.109, 6.021, 5.675], [8.025, 2.018, 5.71], [6.055, 5.916, 6.958], [5.98, 2.047, 7.114], [2.009, 2.052, 7.18], [2.043, 5.985, 7.205], [5.833, 7.883, 8.376], [2.082, 8.041, 8.566], [5.757, 4.169, 8.586], [2.194, 4.02, 8.646], [7.948, 0.109, 9.605], [7.989, 3.696, 9.554], [6.04, 1.893, 9.75], [4.0, 0.018, 10.228], [2.173, 4.099, 11.215], [5.976, 4.186, 11.261], [4.03, 2.282, 11.38], [0.131, 2.074, 11.422], [8.007, 6.181, 11.456], [4.029, 5.881, 11.457], [1.984, 0.348, 11.618], [6.088, 0.33, 11.736], [4.036, 0.175, 13.181], [2.03, 6.224, 13.191], [6.057, 6.217, 13.226], [0.06, 4.159, 13.263], [2.118, 2.247, 13.307], [6.006, 2.271, 13.313], [0.044, 0.114, 13.328], [4.042, 4.216, 13.456], [6.091, 4.229, 15.228], [2.011, 4.233, 15.217], [6.055, 0.194, 15.201], [2.042, 0.19, 15.199], [0.042, 2.211, 15.175], [4.056, 2.175, 15.241], [0.039, 6.159, 15.215], [4.043, 6.223, 15.207], [4.05, 0.186, 17.138], [0.038, 0.182, 17.1], [4.053, 4.203, 17.137], [0.039, 4.203, 17.162], [6.053, 6.233, 17.124], [2.047, 6.225, 17.123], [6.067, 2.175, 17.118], [2.04, 2.183, 17.11], [2.044, 4.203, 19.044], [6.056, 4.201, 19.017], [2.04, 0.193, 19.028], [6.062, 0.194, 19.039], [4.038, 2.228, 19.027], [0.051, 2.21, 19.029], [4.038, 6.181, 19.029], [0.049, 6.194, 19.028]]}}, {"contact_face": "(110)", "contact_strains_percent": [0.0, -3.0], "area_angstrom2": 64.4, "formula": "Al31As26Nb12Pd44", "electron_barrier_eV": 0.9, "hole_barrier_eV": 1.09, "interface_energy_J_per_m2": 0.66, "rough_electron_barriers_at_the_semiconductors_upper_and_lower_faces_from_the_field_in_its_middle_eV": [0.74, 1.07], "k_mesh": [4, 4, 1], "largest_force_eV_per_angstrom": 0.063, "relaxation_settled": true, "thickest_mixed_layer_angstrom": 1.4, "contact_atoms": 56, "contact_atoms_over_3.6_angstrom_from_the_semiconductors": 30, "structure_from_the_learned_potential": {"lattice_angstrom": [[-8.028, 0.0, 0.0], [-4.014, -8.028, 0.0], [2.323, -0.231, 32.479]], "species": ["Pd", "Pd", "Pd", "Pd", "Pd", "Pd", "Nb", "Nb", "Pd", "Nb", "Pd", "Pd", "Al", "Pd", "Pd", "Pd", "Pd", "Pd", "Al", "As", "Al", "Pd", "As", "Al", "Al", "Al", "Al", "As", "As", "As", "As", "Al", "Al", "Al", "Al", "As", "As", "As", "As", "Al", "Al", "Al", "Al", "As", "As", "As", "As", "Al", "Al", "Al", "Al", "As", "As", "As", "As", "Al", "Al", "Al", "Al", "As", "As", "As", "As", "Al", "Al", "Al", "Al", "As", "As", "As", "As", "Pd", "Pd", "Al", "Al", "Al", "Al", "Pd", "Pd", "Pd", "Pd", "Pd", "Pd", "Nb", "Pd", "Pd", "Pd", "Nb", "Nb", "Pd", "Pd", "Pd", "Pd", "Pd", "Pd", "Nb", "Nb", "Nb", "Pd", "Pd", "Pd", "Pd", "Pd", "Pd", "Pd", "Pd", "Pd", "Nb", "Nb", "Nb", "Pd", "Pd", "Pd"], "cartesian_positions_angstrom": [[-8.073, -2.447, -12.69], [-4.042, -5.125, -12.704], [-8.052, -5.131, -12.703], [-4.039, -2.448, -12.633], [-4.074, -7.812, -12.637], [-8.062, -7.816, -12.621], [-1.949, -3.806, -11.368], [-6.048, -6.464, -11.387], [-10.069, -6.485, -11.361], [-6.156, -1.107, -11.296], [-6.042, -3.765, -11.315], [-2.068, -1.122, -11.145], [-4.034, -2.454, -9.992], [-8.131, -2.474, -9.88], [-3.976, -5.047, -9.892], [-8.017, -5.196, -9.864], [-4.103, -7.76, -9.666], [-8.06, -7.905, -9.636], [-10.058, -6.453, -8.915], [-1.992, -3.867, -8.503], [-6.031, -6.346, -8.624], [-5.996, -3.756, -8.58], [-6.086, -1.138, -8.541], [-0.434, -0.044, -7.175], [-3.608, -0.038, -7.15], [-7.849, -4.071, -7.095], [-4.167, -4.067, -7.074], [-3.989, -6.088, -5.687], [-8.051, -6.078, -5.683], [-8.064, -2.018, -5.702], [-3.979, -2.013, -5.691], [-6.021, -2.007, -4.257], [-2.007, -2.007, -4.257], [-6.021, -6.021, -4.257], [-10.034, -6.021, -4.257], [-10.034, -8.028, -2.838], [-6.021, -8.028, -2.838], [-6.021, -4.014, -2.838], [-2.007, -4.014, -2.838], [-4.014, -4.014, -1.419], [-8.028, -4.014, -1.419], [-4.014, -8.028, -1.419], [-4.014, 0.0, -1.419], [-4.014, -2.007, 0.0], [-8.028, -2.007, 0.0], [-4.014, -6.021, 0.0], [-8.028, -6.021, 0.0], [-10.034, -6.021, 1.419], [-6.021, -6.021, 1.419], [-6.021, -2.007, 1.419], [-2.007, -2.007, 1.419], [-2.007, -4.014, 2.838], [-6.021, -4.014, 2.838], [-6.021, 0.0, 2.838], [-2.007, 0.0, 2.838], [-8.028, -8.028, 4.257], [-4.014, -8.028, 4.257], [-4.014, -4.014, 4.257], [-8.028, -4.014, 4.257], [-8.029, -6.039, 5.696], [-4.023, -6.036, 5.69], [-4.028, -1.992, 5.69], [-8.035, -1.99, 5.695], [-10.049, -6.014, 7.101], [-2.028, -2.011, 7.1], [-6.024, -6.023, 7.118], [-6.03, -2.003, 7.115], [-9.838, -4.012, 8.503], [-5.812, -4.012, 8.513], [-10.195, -8.01, 8.644], [-2.163, -0.018, 8.646], [-7.816, -4.01, 9.9], [-3.792, -4.012, 9.929], [-7.754, -1.448, 10.124], [-7.762, -6.584, 10.107], [-3.708, -1.495, 10.299], [-3.714, -6.537, 10.283], [-9.615, -8.021, 11.161], [-1.588, -0.019, 11.164], [-5.808, -2.671, 11.409], [-5.81, -5.367, 11.396], [-1.718, -2.688, 11.422], [-9.746, -5.35, 11.412], [-3.74, -4.022, 12.783], [-3.728, -1.313, 12.797], [-3.726, -6.732, 12.782], [-7.749, -4.021, 12.826], [-7.752, -1.373, 12.952], [-7.752, -6.672, 12.929], [-9.754, -8.039, 14.182], [-5.743, -8.032, 14.178], [-5.715, -2.683, 14.219], [-1.752, -2.682, 14.219], [-5.713, -5.358, 14.205], [-9.778, -5.359, 14.206], [-7.745, -4.019, 15.554], [-3.731, -1.353, 15.612], [-3.731, -6.696, 15.574], [-3.732, -4.02, 15.617], [-7.751, -1.344, 15.64], [-7.748, -6.7, 15.616], [-1.721, -2.682, 17.019], [-9.757, -8.039, 17.011], [-5.742, -5.358, 16.994], [-9.75, -5.361, 16.992], [-5.746, -2.681, 17.012], [-5.738, -8.036, 17.012], [-7.745, -6.703, 18.38], [-3.725, -4.015, 18.402], [-7.758, -1.347, 18.485], [-3.734, -6.704, 18.378], [-7.754, -4.02, 18.386], [-3.723, -1.342, 18.405]]}, "structure_relaxed_in_r2scan": {"lattice_angstrom": [[-8.028, 0.0, 0.0], [-4.014, -8.028, 0.0], [2.318, -0.223, 32.472]], "species": ["Pd", "Pd", "Pd", "Pd", "Pd", "Pd", "Nb", "Nb", "Pd", "Nb", "Pd", "Pd", "Al", "Pd", "Pd", "Pd", "Pd", "Pd", "Al", "As", "Al", "Pd", "As", "Al", "Al", "Al", "Al", "As", "As", "As", "As", "Al", "Al", "Al", "Al", "As", "As", "As", "As", "Al", "Al", "Al", "Al", "As", "As", "As", "As", "Al", "Al", "Al", "Al", "As", "As", "As", "As", "Al", "Al", "Al", "Al", "As", "As", "As", "As", "Al", "Al", "Al", "Al", "As", "As", "As", "As", "Pd", "Pd", "Al", "Al", "Al", "Al", "Pd", "Pd", "Pd", "Pd", "Pd", "Pd", "Nb", "Pd", "Pd", "Pd", "Nb", "Nb", "Pd", "Pd", "Pd", "Pd", "Pd", "Pd", "Nb", "Nb", "Nb", "Pd", "Pd", "Pd", "Pd", "Pd", "Pd", "Pd", "Pd", "Pd", "Nb", "Nb", "Nb", "Pd", "Pd", "Pd"], "cartesian_positions_angstrom": [[-8.068, -2.454, -12.705], [-4.034, -5.137, -12.71], [-8.063, -5.134, -12.709], [-4.029, -2.456, -12.652], [-4.067, -7.825, -12.619], [-8.061, -7.821, -12.634], [-1.939, -3.806, -11.391], [-6.059, -6.477, -11.394], [-10.068, -6.493, -11.361], [-6.147, -1.122, -11.35], [-6.034, -3.779, -11.336], [-2.07, -1.129, -11.161], [-4.037, -2.463, -10.005], [-8.122, -2.491, -9.923], [-3.952, -5.028, -9.92], [-8.04, -5.231, -9.854], [-4.069, -7.759, -9.639], [-8.07, -7.953, -9.62], [-10.051, -6.478, -8.901], [-1.992, -3.858, -8.559], [-6.039, -6.414, -8.664], [-5.996, -3.805, -8.59], [-6.11, -1.164, -8.608], [-0.424, 0.011, -7.166], [-3.588, -0.003, -7.145], [-7.841, -4.08, -7.094], [-4.174, -4.051, -7.061], [-3.985, -6.066, -5.662], [-8.056, -6.067, -5.663], [-8.066, -2.002, -5.72], [-3.98, -1.99, -5.691], [-6.021, -2.007, -4.257], [-2.007, -2.007, -4.257], [-6.021, -6.021, -4.257], [-10.034, -6.021, -4.257], [-10.034, -8.028, -2.838], [-6.021, -8.028, -2.838], [-6.021, -4.014, -2.838], [-2.007, -4.014, -2.838], [-4.014, -4.014, -1.419], [-8.028, -4.014, -1.419], [-4.014, -8.028, -1.419], [-4.014, 0.0, -1.419], [-4.014, -2.007, 0.0], [-8.028, -2.007, 0.0], [-4.014, -6.021, 0.0], [-8.028, -6.021, 0.0], [-10.034, -6.021, 1.419], [-6.021, -6.021, 1.419], [-6.021, -2.007, 1.419], [-2.007, -2.007, 1.419], [-2.007, -4.014, 2.838], [-6.021, -4.014, 2.838], [-6.021, 0.0, 2.838], [-2.007, 0.0, 2.838], [-8.028, -8.028, 4.257], [-4.014, -8.028, 4.257], [-4.014, -4.014, 4.257], [-8.028, -4.014, 4.257], [-8.021, -6.031, 5.692], [-4.014, -6.028, 5.686], [-4.018, -1.999, 5.687], [-8.028, -1.996, 5.693], [-10.038, -6.005, 7.112], [-2.018, -2.022, 7.117], [-6.014, -6.024, 7.128], [-6.02, -2.003, 7.129], [-9.817, -4.018, 8.524], [-5.807, -4.013, 8.53], [-10.254, -8.002, 8.598], [-2.232, -0.023, 8.601], [-7.806, -4.017, 9.914], [-3.789, -4.018, 9.92], [-7.745, -1.438, 10.138], [-7.762, -6.601, 10.126], [-3.726, -1.494, 10.311], [-3.719, -6.545, 10.299], [-9.635, -8.024, 11.103], [-1.606, -0.018, 11.102], [-5.812, -2.68, 11.395], [-5.808, -5.36, 11.382], [-1.732, -2.691, 11.405], [-9.755, -5.347, 11.401], [-3.734, -4.021, 12.781], [-3.736, -1.317, 12.776], [-3.742, -6.724, 12.766], [-7.75, -4.015, 12.823], [-7.746, -1.37, 12.943], [-7.748, -6.668, 12.929], [-9.757, -8.035, 14.163], [-5.742, -8.035, 14.161], [-5.718, -2.686, 14.21], [-1.748, -2.679, 14.219], [-5.72, -5.359, 14.198], [-9.779, -5.353, 14.202], [-7.746, -4.021, 15.54], [-3.74, -1.337, 15.575], [-3.73, -6.701, 15.555], [-3.736, -4.021, 15.613], [-7.753, -1.348, 15.635], [-7.748, -6.693, 15.61], [-1.731, -2.683, 17.006], [-9.756, -8.037, 17.005], [-5.74, -5.358, 16.977], [-9.758, -5.359, 16.989], [-5.738, -2.68, 17.001], [-5.742, -8.037, 17.004], [-7.75, -6.7, 18.359], [-3.728, -4.025, 18.382], [-7.761, -1.336, 18.457], [-3.737, -6.705, 18.359], [-7.752, -4.014, 18.359], [-3.727, -1.342, 18.38]]}}], "notes_on_the_results": {"notes": ["in 1 of its 3 cells the two crystals have mixed, so the interface isn't abrupt: the barrier there is that of the mixed layer found, and not of the contact's own crystal and face, and the interface energy includes the heat of that reaction, as far as this thin cell and short search let it go", "the search could add or remove atoms at the chemical potentials given, as if from a reservoir, and the interface energy includes what that gained; had the two crystals been their only source, with pure elements left over, the same cells would give 0.97 J/m², or less if those elements reacted in turn"]}, "run_times": ["structure search with the learned potential PET-MAD, 4 runs (113 to 148 atoms): 644 to 982 s each on 16 vCPUs (AMD EPYC).", "r²SCAN relaxation in our DFT code, 3 runs (113 to 127 atoms): 147 to 222 s each on 16 vCPUs (Intel Xeon).", "r²SCAN single point in our DFT code (127 atoms): 1,081 s on 16 vCPUs (Intel Xeon).", "r²SCAN single point in our DFT code, 2 runs (113 to 120 atoms): 240 to 282 s each on 16 vCPUs (Intel Xeon)."]}